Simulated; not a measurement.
{"formula": "YAg7Al5", "space_group": "Imm2", "property": "relaxed structure and formation energy", "method": {"name": "r²SCAN", "program": "dft", "known_error": "On alloys and other crystals with few anions or none in our tests, it missed measured formation enthalpies by 0.05 eV per atom and volumes by 1.5% on average. Its competing phases and elements may have used any of our builds. Put on one zero, their energies agreed within 0.13 meV per atom in nine of ten, but about one magnetic run in fifty ended in another state."}, "notes": ["A learned potential took the relaxation's first steps, and DFT finished it. No distortion of lower symmetry was looked for, except any that an order of spins or orbitals brings, so the crystal may be unstable against one.", "The hull is built from a list of measured and predicted phases of these elements, in the same method. Most of those were relaxed by a learned potential and then loosely by DFT, which in a few left the potential's cell as it was.", "In our tests the cohesive energies of 22 transition metals missed by 0.4 eV per atom on average, and a compound carries its elements' errors in proportion.", "The states at the Fermi level are averaged over about 0.1 eV.", "A label such as Ag1 counts that element's sites, in the structure's order.", "The formation energy is relative to hcp Y (ferromagnetic in r²SCAN, unlike the real metal; the moments lower that metal by about 40 meV per Y atom), fcc Ag and fcc Al.", "Our list of phases has no other structure of this formula, so none was compared."], "structure": {"cell": {"a": 5.354, "b": 9.263, "c": 9.129}, "sites": [["Y", "2a", 0, 0, 0], ["Ag", "2a", 0, 0, 0.3362], ["Ag", "2a", 0, 0, 0.6521], ["Ag", "2b", 0, 0.5, 0.2781], ["Ag", "4d", 0, 0.2939, 0.5061], ["Ag", "4d", 0, 0.3446, 0.9951], ["Al", "2b", 0, 0.5, 0.7237], ["Al", "8e", 0.2488, 0.2547, 0.252]], "relaxed_in": "r²SCAN", "before_relaxation": {"source": "a calculated one from the Open Quantum Materials Database", "space_group": "Imm2", "cell": {"a": 5.395, "b": 9.294, "c": 9.172}, "sites": [["Y", "2a", 0, 0, 0], ["Ag", "2a", 0, 0, 0.3346], ["Ag", "2a", 0, 0, 0.6542], ["Ag", "2b", 0, 0.5, 0.2787], ["Ag", "4d", 0, 0.2946, 0.507], ["Ag", "4d", 0, 0.3436, 0.9953], ["Al", "2b", 0, 0.5, 0.7234], ["Al", "8e", 0.2486, 0.2543, 0.2527]]}}, "values": {"formation_energy_eV_per_atom": -0.21, "energy_above_hull_meV_per_atom": 0, "cohesive_energy_eV_per_atom": 3.45, "band_gap_eV": 0.0, "states_at_fermi_level_per_eV_per_atom": 0.31, "unenhanced_sommerfeld_coefficient_mJ_per_K2_per_mol_of_atoms": 0.74, "density_g_per_cm3": 7.18, "volume_Å3_per_atom": 17.41, "magnetic_order": "none", "dimensions_of_bonding": 3, "is_polar": true, "nearest_neighbours_Å": {"Ag–Al": 2.64, "Al–Al": 2.66, "Y–Ag": 3.07}, "neighbours": {"Y": "10 Ag at 3.07 to 3.36 Å and 10 Al (2 at 3.37, 4 at 3.48 and 4 at 3.56 Å)", "Ag1": "6 Al (4 at 2.82 and 2 at 2.87 Å), 7 Ag (1 at 2.88, 2 at 3.13 and 4 at 3.37 Å) and 1 Y at 3.07 Å", "Ag2": "4 Al at 2.79 Å, 9 Ag at 2.88 to 3.36 Å and 1 Y at 3.18 Å", "Ag3": "4 Al at 2.64 Å, 6 Ag (2 at 2.82, 2 at 2.91 and 2 at 2.96 Å) and 2 Y at 3.36 Å [distorted icosahedron]", "Ag4": "5 Al (2 at 2.66, 2 at 2.70 and 1 at 2.76 Å), 5 Ag at 2.82 to 3.13 Å and 2 Y at 3.29 Å [distorted icosahedron]", "Ag5": "5 Al (2 at 2.75, 2 at 2.82 and 1 at 2.87 Å), 8 Ag (4 at 2.88 to 2.97 and 4 at 3.36 to 3.37 Å) and 1 Y at 3.19 Å", "Al1": "4 Al at 2.73 Å, 6 Ag (2 at 2.76 and 4 at 2.87 Å) and 2 Y at 3.37 Å [distorted icosahedron]", "Al2": "7 Ag at 2.64 to 2.82 Å, 3 Al (1 at 2.66, 1 at 2.69 and 1 at 2.73 Å) and 2 Y at 3.48 and 3.56 Å [icosahedron]"}, "lowest_mixture_of_other_formulas": [{"formula": "YAg8Al4", "space_group": "I4/mmm", "share_of_atoms": 0.667, "formation_energy_eV_per_atom": -0.208, "structure_is_from": "OQMD"}, {"formula": "YAg5Al7", "space_group": "Imm2", "share_of_atoms": 0.333, "formation_energy_eV_per_atom": -0.185, "structure_is_by_analogy": true}], "energy_above_that_mixture_meV_per_atom": -9}, "notes_on_the_results": {"notes": ["The relaxed crystal is itself among the listed phases, one from OQMD.", "No lower state came from starting with parallel spins."]}, "run_times": {"relaxation_and_ground_state": ["The learned potential PET-MAD, first guess at the structure, which DFT may not use (13 atoms): 17 s on 4 vCPUs (AMD EPYC).", "r²SCAN single point, 4 runs (13 atoms): from 16 s (45 k-points, spin-polarised) to 37 s (160 k-points, spin-polarised, light settings) on 4 vCPUs (AMD EPYC), summing to 1.8 min.", "r²SCAN single point (13 atoms, 384 k-points): 14 s on 16 vCPUs (AMD EPYC).", "r²SCAN relaxation, 2 runs (13 atoms): 13 s (160 k-points, 5 steps) and 24 s (384 k-points, 4 steps) on 16 vCPUs (AMD EPYC).", "r²SCAN single point with band energies (13 atoms, 180 k-points, bands at 182 k-points): 23 s on 16 vCPUs (AMD EPYC).", "Together these used 28 vCPU-minutes."]}}